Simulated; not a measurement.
{"formula": "Sr2RhCu3Ge4", "space_group": "P-4m2", "property": "relaxed structure and formation energy", "method": {"name": "r²SCAN", "program": "dft", "known_error": "On alloys and other crystals with few anions or none in our tests, it missed measured formation enthalpies by 0.05 eV per atom and volumes by 1.5% on average. Its competing phases and elements may have used any of our builds. Put on one zero, their energies agreed within 0.13 meV per atom in nine of ten, but about one magnetic run in fifty ended in another state."}, "notes": ["A learned potential took the relaxation's first steps, and DFT finished it. No distortion of lower symmetry was looked for, except any that an order of spins or orbitals brings, so the crystal may be unstable against one.", "The hull is built from a list of measured and predicted phases of these elements, in the same method. Most of those were relaxed by a learned potential and then loosely by DFT, which in a few left the potential's cell as it was.", "In our tests the cohesive energies of 22 transition metals missed by 0.4 eV per atom on average, and a compound carries its elements' errors in proportion.", "The states at the Fermi level are averaged over about 0.1 eV.", "A label such as Cu1 counts that element's sites, in the structure's order.", "The formation energy is relative to fcc Sr (ferromagnetic in r²SCAN, unlike the real metal; the moments lower that metal by about 8 meV per Sr atom), fcc Rh, fcc Cu and diamond Ge.", "Our list of phases has no other structure of this formula, so none was compared."], "structure": {"cell": {"a": 4.264, "c": 10.198}, "sites": [["Sr", "2g", 0, 0.5, 0.2518], ["Rh", "1a", 0, 0, 0], ["Cu", "1b", 0.5, 0.5, 0], ["Cu", "2g", 0, 0.5, 0.6288], ["Ge", "1c", 0.5, 0.5, 0.5], ["Ge", "1d", 0, 0, 0.5], ["Ge", "2g", 0, 0.5, 0.8766]], "relaxed_in": "r²SCAN", "before_relaxation": {"source": "a calculated one from the Alexandria database", "space_group": "P-4m2", "cell": {"a": 4.32, "c": 10.247}, "sites": [["Sr", "2g", 0, 0.5, 0.2503], ["Rh", "1a", 0, 0, 0], ["Cu", "1b", 0.5, 0.5, 0], ["Cu", "2g", 0, 0.5, 0.6299], ["Ge", "1c", 0.5, 0.5, 0.5], ["Ge", "1d", 0, 0, 0.5], ["Ge", "2g", 0, 0.5, 0.8779]]}}, "values": {"formation_energy_eV_per_atom": -0.442, "energy_above_hull_meV_per_atom": 73, "cohesive_energy_eV_per_atom": 4.07, "band_gap_eV": 0.0, "states_at_fermi_level_per_eV_per_atom": 0.47, "unenhanced_sommerfeld_coefficient_mJ_per_K2_per_mol_of_atoms": 1.11, "density_g_per_cm3": 6.8, "volume_Å3_per_atom": 18.54, "magnetic_order": "none", "dimensions_of_bonding": 3, "is_polar": false, "nearest_neighbours_Å": {"Cu–Ge": 2.48, "Rh–Ge": 2.48, "Sr–Cu": 3.25}, "neighbours": {"Sr": "6 Cu (4 at 3.25 and 2 at 3.34 Å), 8 Ge (4 at 3.29 and 4 at 3.31 Å) and 2 Rh at 3.34 Å [1 more Ge at 3.83 Å]", "Rh": "4 Ge at 2.48 Å, 4 Cu at 3.02 Å and 4 Sr at 3.34 Å", "Cu1": "4 Ge at 2.48 Å, 4 Rh at 3.02 Å and 4 Sr at 3.34 Å", "Cu2": "5 Ge (4 at 2.50 and 1 at 2.53 Å) and 4 Sr at 3.25 Å", "Ge1 and Ge2": "4 Cu at 2.50 Å, 4 Ge at 3.02 Å and 4 Sr at 3.31 Å [distorted cuboctahedron]", "Ge3": "2 Rh at 2.48 Å, 3 Cu (2 at 2.48 and 1 at 2.53 Å) and 4 Sr at 3.29 Å [1 more Sr at 3.83 Å]"}, "shortest_distances_of_other_pairs_Å": {"Cu–Cu": 4.0}, "lowest_mixture_of_other_formulas": [{"formula": "SrCu2Ge2", "space_group": "I4/mmm", "share_of_atoms": 0.75, "formation_energy_eV_per_atom": -0.403, "structure_is_from": "the Materials Project"}, {"formula": "SrRh2Ge2", "space_group": "I4/mmm", "share_of_atoms": 0.25, "formation_energy_eV_per_atom": -0.85, "structure_is_from": "the Materials Project"}], "energy_above_that_mixture_meV_per_atom": 73}, "notes_on_the_results": {"notes": ["No lower state came from starting with parallel or opposed spins."]}, "run_times": {"relaxation_and_ground_state": ["The learned potential PET-MAD, first guess at the structure, which DFT may not use (10 atoms): 15 s on 4 vCPUs (Intel Xeon).", "r²SCAN single point, 9 runs (10 atoms): from 15 s (196 k-points, light settings) to 43 s (486 k-points) on 4 vCPUs, summing to 3.9 min.", "r²SCAN single point, 3 runs (20 atoms, spin-polarised, light settings): from 17 s (100 k-points) to 30 s (128 k-points) on 16 vCPUs, summing to 69 s.", "r²SCAN relaxation (10 atoms, 196 k-points, 5 steps): 25 s on 4 vCPUs (Intel Xeon).", "r²SCAN relaxation (10 atoms, 486 k-points, 4 steps): 23 s on 16 vCPUs (Intel Xeon).", "r²SCAN single point with band energies (10 atoms, 256 k-points, bands at 126 k-points): 15 s on 16 vCPUs (AMD EPYC).", "Together these used 47 vCPU-minutes."]}}